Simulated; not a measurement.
{"formula": "MgCdO2", "space_group": "Pmmn", "property": "electronic permittivity and Born charges", "method": {"name": "HSE06 perturbation theory, with the ions held, on the structure from r²SCAN", "program": "dft", "known_error": "In our tests of HSE06 on 19 crystals without moments, the electronic permittivity was typically 2% from the measured one, and at worst 35% too low."}, "notes": ["The indices and the reflectance, at normal incidence, hold well below the gap and above the vibrations, and the polarisability is by Clausius and Mossotti's relation. A single permittivity is a mean over directions, and the single index and the reflectance follow from the mean electronic permittivity. The principal indices are listed lowest first, and the birefringence is their spread.", "Tensors have x along a and y in the plane of a and b, and a Born tensor is that of the atom at its site's listed position, with a row for each direction of the field. An element's sites are numbered in the structure's order.", "The structure's stability wasn't tested in HSE06.", "The remaining notes are on the crystal's structure and ground state.", "The gap of an oxide of Zn, Cd, In or tetravalent Sn in r²SCAN is often half the real one."], "caution": "The crystal's structure or ground state is in some doubt; see the notes after the results.", "values": {"electronic_permittivity": 4.01, "refractive_index": 2.0, "principal_refractive_indices": [1.962, 2.004, 2.044], "birefringence": 0.082, "reflectance_below_the_gap": 0.112, "electronic_polarisability_Å3_per_formula_unit": 5.39, "electronic_permittivity_tensor": [[3.85, 0, 0], [0, 4.18, 0], [0, 0, 4.01]], "born_charges_e": [{"site": "Mg", "mean": 2.17, "tensor": [[2.12, 0, 0], [0, 2.05, 0], [0, 0, 2.35]]}, {"site": "Cd", "mean": 2.33, "tensor": [[2.32, 0, 0], [0, 2.48, 0], [0, 0, 2.19]]}, {"site": "O1", "mean": -2.24, "tensor": [[-2.26, 0, 0], [0, -2.06, 0], [0, 0, -2.4]]}, {"site": "O2", "mean": -2.26, "tensor": [[-2.17, 0, 0], [0, -2.47, 0], [0, 0, -2.14]]}]}, "structure": {"origin_choice": 2, "cell": {"a": 3.12, "b": 4.499, "c": 6.416}, "sites": [["Mg", "2a", 0.25, 0.25, 0.115], ["Cd", "2a", 0.25, 0.25, 0.6302], ["O", "2b", 0.25, 0.75, 0.101], ["O", "2b", 0.25, 0.75, 0.6537]], "relaxed_in": "r²SCAN", "starting_structure": "a calculated one from the Open Quantum Materials Database"}, "ground_state": {"method": "r²SCAN", "program": "dft", "energy_above_hull_meV_per_atom": 69, "magnetic_order": "none"}, "notes_on_the_results": {"notes": ["The remaining notes are on the crystal's structure and ground state.", "Another structure of this formula, one from OQMD in space group R-3m, lies 10 meV per atom below the crystal."]}, "run_times": {"this_property": ["HSE06 single point (8 atoms, 48 k-points): 8 s on 16 vCPUs (Intel Xeon).", "HSE06 DFPT permittivity and Born charges with their ground state (8 atoms, 48 k-points, further k-points of its own for the field's response): 54 s on 16 vCPUs (Intel Xeon).", "Together these used 17 vCPU-minutes."]}}